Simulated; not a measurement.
{"material": "amorphous Al₃₈Si₂₈Sr₂₀Hf₁₄ oxynitride with 22% N", "nominal_atomic_percent": {"Al": 15.51, "Hf": 5.71, "N": 13.02, "O": 46.17, "Si": 11.43, "Sr": 8.16}, "how_its_cells_were_made": "The learned potential PET-MAD-S 1.6 cooled 6 melts of about 100 atoms (starting temperature 4100 to 4300 K) at 90 to 95 K/ps, with its pressure corrected to DFT's, to 45% of their starting temperature, and then to 300 K in a few ps. VASP, in r²SCAN+rVV10 without spin, then relaxed each glass's atoms and volume at 0 K. Springs kept the hot anions from pairing. So fast a quench leaves more disorder than a real glass has, and the composition may really crystallise or unmix.", "cells": 6, "density": {"method": "The volume that VASP's r²SCAN+rVV10 gave after the learned potential's quench.", "known_error": "It was 4% from the measured density (root mean square) in 45 oxide glasses and dense films.", "g_per_cm3": 4.2}, "thermal_conductivity": {"method": "Calculated by the harmonic theory of Allen and Feldman, in r²SCAN+rVV10 without spin, by our plane-wave PAW DFT code. That relaxed each cell's atoms again at its volume, to 0.003 eV/Å, and found its force constants by perturbation theory, at 500 eV and Γ. They were interpolated to 4×4×4 wavevectors, with the long-ranged forces of the Born charges. A mode's diffusivity sums its couplings to the others by the heat flux, and we gave that sum's delta function a Gaussian's standard deviation of 1.3 to 1.4 meV, which is four spacings of the lower half of the modes. The modes have Bose–Einstein statistics, and the structure is frozen at every temperature. Anharmonicity, the long free paths of sound waves, any electrons' heat and a film's interfaces are left out.", "known_error": "It usually reads low, and it failed its check on films. For about 55 bulk oxide glasses at room temperature, it gave a median 0.8 of the measured value, and 0.65 to 1.1 for eight in ten. About a quarter of those were measured as diffusivities, which we multiplied by our own heat capacities. For 19 oxide and nitride films the median was 0.8 too, but that range was 0.5 to 1.6, and it predicted the changes between one laboratory's films no better than assuming none. In–Zn and In–Ga–Zn oxides read 0.45 to 0.75, and no oxide of Hf or Zr could be checked. Other temperatures are nearly unchecked, and the cold values can be much lower still, as Si₃N₄'s was at 100 K.", "numerical_tests": "In tests on three to fourteen oxide cells each, other k-points, a higher cutoff or HSE06 moved the value at 300 K by under 2%. Twice the atoms moved Al₂O₃'s by 2%, and SiO₂'s by −1 ± 8%. VASP's force constants, with our own sum, agreed within 3% in two cells.", "cautions": ["Some of these results are doubtful; see the notes after them."], "at_300_k_w_per_m_k": 0.74, "its_standard_error_over_the_cells": 0.03, "by_cell_at_300_k_w_per_m_k": {"1": 0.729, "2": 0.731, "3": 0.839, "4": 0.776, "5": 0.614, "6": 0.752}, "thermal_diffusivity_at_300_k_mm2_per_s": 0.359, "by_temperature_w_per_m_k": {"100 K": 0.361, "150 K": 0.503, "200 K": 0.607, "250 K": 0.683, "300 K": 0.74, "400 K": 0.815, "500 K": 0.86, "600 K": 0.889}, "notes_on_the_results": {"cautions": ["In cells 3, 4 and 5, some interpolated modes away from Γ are imaginary, and are left out."]}}, "minimum_thermal_conductivity": {"method": "Cahill and Pohl's formula, for comparison, with the speeds of sound from Voigt's averages of VASP's r²SCAN+rVV10 elastic constants. For those a learned potential proposed how the ions follow a strain.", "known_error": "For about 75 oxides and nitrides, the value at 300 K was a median 1.0 times the measured one, and 0.7 to 1.6 for eight in ten. Such cells' Young's moduli average about a fifth under the measured ones, so the speeds are probably a tenth low.", "longitudinal_and_transverse_speeds_km_per_s": [5.54, 3.0], "at_300_k_w_per_m_k": 0.99, "at_high_temperature_w_per_m_k": 1.1}, "thermodynamics": {"method": "Our harmonic sums over the same r²SCAN+rVV10 modes of our DFT code, at constant volume.", "known_error": "They weren't checked against measurements. They leave out anharmonicity, expansion, the glass transition and the configurational entropy.", "heat_capacity_j_per_g_k": {"100 K": 0.19, "150 K": 0.288, "200 K": 0.37, "250 K": 0.437, "300 K": 0.49, "400 K": 0.565, "500 K": 0.612, "600 K": 0.642}, "vibrational_entropy_at_300_k_j_per_k_and_mole_of_atoms": 16.9, "zero_point_energy_mev_per_atom": 85.3}, "vibrations": {"method": "Our sums over the same harmonic r²SCAN+rVV10 modes and Allen–Feldman diffusivities of our DFT code, with the cells pooled. A participation ratio is 1 where all atoms share a mode's energy equally.", "known_error": "They weren't checked against measurements. In four cells of various glasses, VASP's wavenumbers agreed within about 5 cm⁻¹ (root mean square). So small a cell describes the lowest band poorly, and overstates a localised mode's participation ratio.", "columns": ["per cent of the modes", "their mean diffusivity in mm²/s", "per cent of the conductivity at 300 K", "their mean participation ratio at Γ", "per cent of the infrared intensity at Γ, by the Born charges of every cell"], "by_wavenumber_per_cm": {"0 to 100": [8.1, 0.594, 19.8, 0.15, 0.9], "100 to 200": [14.5, 0.419, 24.2, 0.3, 3.2], "200 to 300": [14.0, 0.383, 19.8, 0.43, 4.9], "300 to 400": [12.7, 0.343, 14.3, 0.4, 6.6], "400 to 500": [10.8, 0.288, 8.9, 0.37, 9.6], "500 to 600": [9.3, 0.232, 5.2, 0.31, 10.9], "600 to 700": [7.8, 0.217, 3.3, 0.26, 11.9], "700 to 800": [6.4, 0.174, 1.8, 0.18, 13.6], "800 to 900": [5.9, 0.158, 1.1, 0.12, 15.3], "900 to 1000": [6.3, 0.189, 1.1, 0.13, 14.6], "1000 to 1100": [3.6, 0.184, 0.5, 0.1, 6.9], "1100 to 1200": [0.6, 0.061, 0.0, 0.02, 1.4], "1200 to 1300": [0.1, 0.025, 0.0, 0.02, 0.2]}}, "dielectric_response": {"method": "Perturbation theory in r²SCAN+rVV10 by our DFT code, on a shifted 2×2×2 mesh, with the ions' part from the harmonic modes at Γ. One soft mode can dominate that part in a cell, so these are medians over every cell.", "known_error": "These weren't themselves checked against measurements. In 356 oxide cells both constants were a median 2% above those of a method in VASP, whose static constant erred by about 25% against measured oxides. That one was 1.6 to 1.8 times too high for five of nine films with much La or Zr, and only 0.4 to 0.6 of the four highest measured constants, those of Nb₂O₅, SrTa₂O₆, LaLuO₃ and a bismuth borate.", "electronic_dielectric_constant": 3.2, "static_dielectric_constant": 10.4, "mean_born_charges_e": {"Al": 2.64, "Hf": 4.14, "N": -2.33, "O": -1.96, "Si": 3.11, "Sr": 2.52}}, "run_times": ["r²SCAN+rVV10 relaxation, perturbation theory with a field and Allen–Feldman sums in our DFT code, 6 runs (98 to 103 atoms): 457 to 575 s each on 16 vCPUs (AMD EPYC)."]}